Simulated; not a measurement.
{"formula": "PbS", "space_group": "Fm-3m", "property": "spin–orbit splittings at the band edges", "method": {"name": "r²SCAN with spin–orbit coupling", "program": "dft", "known_error": "In our tests on 11 semiconductors with no atom heavier than tellurium, r²SCAN's split-off energies were typically 5% under the measured ones (in Carrier and Wei, arXiv:cond-mat/0403409), while its gaps are usually too narrow, and its spin splittings have had only one test against measurement (Sakano et al., arXiv:1205.3005)."}, "notes": ["The bands, and so the gap, were made self-consistent with spin–orbit coupling, with no atom moved.", "The crystal has an inversion, which with time reversal keeps every level twofold, so no band's spins are split.", "The remaining notes are on the crystal's structure and ground state.", "The ground state's two gaps alone don't show whether spin–orbit coupling has inverted the bands.", "Without spin–orbit coupling, the gap in r²SCAN+rVV10 of a compound of Pb, Bi or Po can be far wider than the real one, as it is in PbTe and Bi₂Te₃.", "With spin–orbit coupling a gap in r²SCAN+rVV10 is usually too narrow, unless the bands are inverted, so it needn't be nearer the real one than the gap without."], "caution": "Some of these results are doubtful; see the notes after them.", "structure": {"cell": {"a": 5.941}, "sites": [["Pb", "4a", 0, 0, 0], ["S", "4b", 0.5, 0.5, 0.5]], "relaxed_in": "r²SCAN+rVV10", "starting_structure": "a measured one from the Crystallography Open Database"}, "values": {"r²SCAN_gap_without_the_coupling_eV": 0.63, "r²SCAN_gap_with_the_coupling_eV": 0.13, "valence_top_at": "L", "conduction_bottom_at": "L", "valence_spin_splitting_meV": 0, "valence_spin_splitting_coefficient_α_eV_Å": 0, "conduction_spin_splitting_meV": 0, "conduction_spin_splitting_coefficient_α_eV_Å": 0}, "measured": ["The measured band gap is 0.289 eV, at 4.2 K, by infrared absorption spectroscopy, on a natural sample, taken here to be of the form with space group Fm-3m (Lian, thesis, 2005).", "A measured gap includes the effects of vibrations and of spin–orbit coupling, which usually narrow it, and an optical one is lower again by the exciton's binding. Where the gap is indirect, a value that isn't said to be direct or indirect may be the lowest direct gap.", "Measured: band gap 0.4 eV (298 K).", "Measured: band gap 0.41 eV (bulk).", "Measured: band gap 0.41 eV (powder, diffuse reflectance)."], "ground_state": {"method": "r²SCAN+rVV10", "program": "dft", "energy_above_hull_meV_per_atom": 0, "magnetic_order": "none"}, "notes_on_the_results": {"notes": ["In so narrow a gap the coupling may have inverted the bands, which this calculation doesn't check.", "Without the coupling, neither edge is a threefold level that lies clear of the other bands, so no split-off energy is given."]}, "run_times": {"this_property": ["r²SCAN single point, 2 runs (2 atoms): 1 s (9×9×9 k-mesh) and 2 s (6×6×6 k-mesh) on 4 vCPUs (Intel Xeon).", "r²SCAN single point with band energies, 2 runs (2 atoms, 432 k-points): 1 s (bands at 12 k-points) and 5 s (bands at 97 k-points) on 4 vCPUs (Intel Xeon).", "r²SCAN+SOC single point with band energies (2 atoms, 7×7×7 k-mesh, with a search for the band edges): 8 s on 4 vCPUs (Intel Xeon).", "Together these used 68 vCPU-seconds."]}}